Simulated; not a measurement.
{"formula": "Sc6IrO12", "space_group": "R-3", "property": "surface energy and band edges", "of": {"face": "(0 0 0 1)", "termination": "3 O, with 3 O at 0.49 Å and 3 Sc at 0.80 Å beneath it as cut"}, "method": {"name": "r²SCAN on a slab", "program": "dft", "known_error": "Magnets with a gap are untested, and on ten faces of other crystals ionisation energies were on average 0.8 eV too low in r²SCAN and 0.4 eV off in HSE06, and up to 1.7 and 1.1 too low."}, "notes": ["The slab was started in the crystal's magnetic order, and no other was tried at the face.", "The band edges are the crystal's own, and leave out the face's states in the gap.", "The moments are sizes, for each element's outermost atoms, however deep those lie. Each is within a sphere whose radius is about 0.4 of its atom's shortest bond, so a change in that bond at the face changes the value by that alone.", "The cut breaks 16.2 Sc–O (2.15 to 2.18 Å) bonds per nm², for the two new faces together.", "The slab's atoms weren't shaken in DFT, so any distortion that orders the orbitals at the face may have been missed. In our tests with a U on six faces whose ions have a choice of orbitals, shaking lowered two surface energies, by 12 and 23%.", "The slab is bare and stoichiometric. A learned potential (PET-OMat) chose its cut and starting positions, from which r²SCAN relaxed it, with its middle held. A reconstruction may have been missed.", "The remaining notes are on the crystal's structure and ground state.", "With spin–orbit coupling a gap in r²SCAN is usually too narrow, so it needn't be nearer the real one than the gap without.", "The magnetic orders were compared without spin–orbit coupling, which is strong on Ir, and can change which is lowest.", "r²SCAN can choose the wrong magnetic order, or give one to a crystal that really has none."], "caution": "The crystal's structure or ground state is in some doubt; see the notes after the results.", "structure": {"cell": {"a": 9.237, "c": 8.721}, "sites": [["Sc", "18f", 0.0343, 0.2498, 0.64], ["Ir", "3a", 0, 0, 0], ["O", "18f", 0.0271, 0.188, 0.8816], ["O", "18f", 0.0252, 0.2177, 0.3953]], "relaxed_in": "r²SCAN", "starting_structure": "a calculated one from the Alexandria database", "slab": {"atoms": 228, "thickness_A": 17.4, "surface_cell": {"a": 9.24, "b": 16.0, "gamma": 90.0}}}, "values": {"surface_energy_J_per_m2": 0.92, "ionisation_energy_eV": 6.47, "electron_affinity_eV": 5.53, "gap_at_face_eV": 0.81, "filled_surface_states_above_valence_top_eV": 0.14, "tensile_surface_stress_averaged_over_directions_N_per_m": 2.9, "outer_atoms_move_out_from_slab_middle_A": {"O": -0.1}, "moment_within_spheres_of_topmost_atoms_μB": {"Ir": 1.1}, "their_moment_within_spheres_in_the_crystal_μB": {"Ir": 1.18}}, "ground_state": {"method": "r²SCAN", "program": "dft", "energy_above_hull_meV_per_atom": 4, "magnetic_order": "antiferromagnetic"}, "notes_on_the_results": {"notes": ["HSE06 wasn't run on this slab, and so gives no band edges, but it gives the crystal a gap of 2.11 eV.", "The values leave out spin–orbit coupling, which takes the crystal's gap from 0.95 to 0.77 eV, and can move both band edges.", "The remaining notes are on the crystal's structure and ground state.", "The ground state's band edges weren't searched for again with spin–orbit coupling, so its gap with that may be too wide.", "Without a U, the gap in r²SCAN of a compound with moments on an open d shell can be several times too narrow."]}, "run_times": {"this_property": ["The learned potential PET-OMat, first guess at the structure, which DFT may not use (38 atoms): 7 s on 4 vCPUs (AMD EPYC).", "The learned potential PET-OMat, screening and relaxations of candidate slabs, 5 runs: from 12 s (at most 96 atoms) to 15 min (at most 200 atoms, 9 faces) on 16 vCPUs (AMD EPYC), summing to 27 min.", "r²SCAN relaxation in a fixed cell, 6 runs (spin-polarised, cell with vacuum): from 62 s (38 atoms, 16 k-points, 6 steps) to 10 min (228 atoms, 6 k-points, 6 steps) on 16 vCPUs (AMD EPYC), summing to 28 min.", "r²SCAN single point, 11 runs (spin-polarised): from 24 s (38 atoms, 75 k-points) to 7.9 min (228 atoms, 8 k-points, cell with vacuum) on 16 vCPUs (AMD EPYC), summing to 26 min.", "r²SCAN single point with band energies, 5 runs (spin-polarised): from 13 s (38 atoms, 18 k-points, bands at 1 k-point) to 13 min (228 atoms, 8 k-points, bands at 14 k-points, cell with vacuum) on 16 vCPUs (AMD EPYC), summing to 25 min.", "HSE06 single point with band energies (38 atoms, 18 k-points, bands at 8 k-points, spin-polarised): 1.8 min on 16 vCPUs (AMD EPYC).", "HSE06 single point (38 atoms, 9 k-points, spin-polarised, cell with vacuum): 23 min on 16 vCPUs (AMD EPYC).", "HSE06 single point (114 atoms, 6 k-points, spin-polarised, cell with vacuum): 4.7 h on 32 vCPUs (Intel Xeon).", "Together these used 185 vCPU-hours.", "These runs were for 3 cuts of its faces together."]}}